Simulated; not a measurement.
{"formula": "Ca2La3Rh2", "space_group": "C2/m", "property": "plasma frequency and Fermi velocity", "method": {"name": "r²SCAN", "program": "The DFT code and BoltzTraP2 26.3.1", "known_error": "In our tests on 28 metals, its plasma frequencies missed the measured ones by 13% in the median and were mostly too high, most of all in the magnets Fe and FeSn, at 1.7 and 2.6 times the measured."}, "notes": ["BoltzTraP2 interpolated the bands from 2017 irreducible k-points. The sums over the Fermi surface are at 300 K, without spin–orbit coupling. The plasma frequency is Drude's, unscreened. All electrons are taken to have one mean free path λ, which isn't calculated. Correlations that make electrons heavier are left out."], "values": {"plasma_frequency_eV": 2.34, "rms_fermi_velocity_1e5_m_per_s": 3.23, "resistivity_times_mean_free_path_1e-16_ohm_m2": 30.9, "lowest_plasma_frequency_eV": 1.68, "highest_plasma_frequency_eV": 2.97, "resistivity_times_mean_free_path_along_best_axis_1e-16_ohm_m2": 20.5, "resistivity_times_mean_free_path_along_worst_axis_1e-16_ohm_m2": 53.6}, "structure": {"cell": {"a": 12.95, "b": 3.954, "c": 9.496, "beta": 118.68}, "sites": [["Ca", "4i", 0.3222, 0, 0.1944], ["La", "2a", 0, 0, 0], ["La", "4i", 0.1162, 0, 0.4285], ["Rh", "4i", 0.331, 0, 0.7429]], "relaxed_in": "r²SCAN", "starting_structure": "a calculated one from the Alexandria database"}, "ground_state": {"method": "r²SCAN", "program": "dft", "energy_above_hull_meV_per_atom": 30, "magnetic_order": "none"}, "notes_on_the_results": {"notes": ["The plasma frequency is 2.97 eV along b, 2.18 at 10° from the normal to the ab plane and 1.68 at 10° from a, with a root mean square of 2.34. On their own k-mesh, these sums have 0.61 states per eV and atom at the Fermi level.", "The resistivity times λ is 20.5 × 10⁻¹⁶ Ω m² along b, 33.9 at 13° from the normal to the ab plane and 53.6 at 13° from a, with a harmonic mean of 30.9."]}, "run_times": {"this_property": ["r²SCAN single point with band energies, 7 runs (7 atoms, 240 k-points): from 9 s (bands at 320 k-points) to 25 s (bands at 2,017 k-points) on 16 vCPUs (AMD EPYC), summing to 1.8 min.", "BoltzTraP2, band interpolation and Boltzmann transport, 4 runs (7 atoms, 5 bands): from 2 s (111 irreducible k-points) to 17 s (2,017 irreducible k-points) on 4 vCPUs (AMD EPYC), summing to 25 s.", "Together these used 31 vCPU-minutes."]}}